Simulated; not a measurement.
{"formula": "CoPtZn6", "space_group": "Fmmm", "property": "magnetic ground state among collinear orders", "method": {"name": "r²SCAN", "program": "dft", "known_error": "On metals of V to Ni other than oxides and halides in our tests, it told rightly whether a magnet has a net moment or is an antiferromagnet in 82 of 96, made strong magnets' net moments 14% too large on average, and gave moments to 13 of 22 that have no magnetic order. Its competing phases and elements may have used any of our builds. Put on one zero, their energies agreed within 0.13 meV per atom in nine of ten, but about one magnetic run in fifty ended in another state."}, "notes": ["The moments are spins alone, and a site's is that within a sphere whose radius is about 0.4 of its atom's shortest bond.", "The values with spin–orbit coupling rest on a further run, with no atom moved and the spins started along c. All the others leave it out.", "r²SCAN puts the magnetic metals Cr, Fe and Co too low in energy beside many of their compounds, so one that has been made can seem unstable, most of all where that element is among its competing phases.", "Plain r²SCAN's moments in the antiferromagnetic metals that we tested were about right where the measured ones are large, but 1 to 2 μB too high where those are about 2 μB or less. Plain r²SCAN also gives moments, small or large, to many metals that have no magnetic order."], "caution": "Some of these results are doubtful; see the notes after them.", "structure": {"cell": {"a": 5.752, "b": 6.944, "c": 10.957}, "sites": [["Co", "4a", 0, 0, 0], ["Pt", "4b", 0, 0, 0.5], ["Zn", "8i", 0, 0, 0.2486], ["Zn", "16j", 0.25, 0.25, 0.1209]], "relaxed_in": "r²SCAN", "starting_structure": "a calculated one from the Alexandria database"}, "values": {"magnetic_order": "antiferromagnetic", "kind_of_order_is_decided_in_this_method": true, "net_moment_μB_per_formula_unit": 0.0, "site_moments_μB": {"Co": [1.61, -1.61], "Pt": [0.04, -0.04]}, "with_spin_orbit": {"sizes_of_spin_moments_μB": {"Co": 1.62}}, "without_it_on_the_same_k_points": {"sizes_of_spin_moments_μB": {"Co": 1.62}}, "list_of_orders": [{"order": "the ground state's order (spins opposed in half of the Co–Co pairs at 4.48 Å, half at 6.24 Å and none at 6.47 Å)", "energy_meV_per_magnetic_atom": -25}, {"order": "spins opposed in all of the Co–Co pairs at 4.48 Å, none at 6.24 Å and all at 6.47 Å", "energy_meV_per_magnetic_atom": -3.9}, {"order": "spins opposed in half of the Co–Co pairs at 4.48 Å, half at 6.24 Å and half at 6.47 Å", "energy_meV_per_magnetic_atom": -0.5}, {"order": "parallel spins", "energy_meV_per_magnetic_atom": 0}]}, "ground_state": {"method": "r²SCAN", "program": "dft", "energy_above_hull_meV_per_atom": 93}, "notes_on_the_results": {"notes": ["By their coarse meshes of k-points, the list's energies can be several meV off.", "Spins are opposed in half of the Co–Co pairs at 4.51 Å and in all at 5.75 Å. The spins form (100) layers 2.9 Å apart, two up and two down.", "This is the lowest state found from 12 collinear starts. The list's distances and energies, per Co, are from rougher runs with fewer k-points, on the structure to which parallel spins first relaxed. With the two compared states relaxed and with the full k-points, this state lies 26 meV per Co below parallel spins. The list leaves out further states, from +0.2 up."]}}